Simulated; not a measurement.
{"formula": "Ca2GaAlO5", "space_group": "Ima2", "property": "Seebeck coefficient against doping and temperature", "of": {"carriers": "holes"}, "method": {"name": "Boltzmann equation at a constant relaxation time, on HSE06's bands with spin–orbit coupling, as our own script fitted them to its levels and r²SCAN's", "program": "The DFT code and BoltzTraP2 26.3.1", "known_error": "In our only tests with gaps over 1 eV in r²SCAN, on three oxides and TiCoSb, whose gaps reach 2.2 eV, it fell short of all 14 measured coefficients, typically by a third."}, "notes": ["BoltzTraP2 interpolated the bands from 207 k-points that symmetry leaves distinct, and misses further points near the edges by about 1 meV.", "Each mass is that of one parabolic band with as many holes and the same conductivity or Seebeck coefficient.", "While one sign of carrier conducts, the coefficient depends on how the relaxation time changes with energy, and not on its length. The second set of values has scattering in proportion to the density of states, which in doped crystals missed measurements by more, nearly always falling short, and sometimes had the wrong sign.", "The highest power factor is sought among the dopings of 10¹⁷ to 10²¹ per cm³ that give the coefficient the carriers' own sign, and leave the Fermi level within 0.5 eV of the gap.", "Doping only moves the Fermi level in the static crystal's bands, which is crude at 10²¹ per cm³. Phonon drag and polarons are left out, and whether the crystal can be so doped or so heated isn't calculated.", "The remaining notes are on the crystal's structure and ground state.", "The gap in r²SCAN is typically 20 to 30% too narrow, by our tests."], "caution": "Some of these results are doubtful; see the notes after them.", "structure": {"cell": {"a": 14.725, "b": 5.388, "c": 5.236}, "sites": [["Ca", "8c", 0.1056, 0.0222, 0], ["Ga", "4b", 0.25, 0.5685, 0.0443], ["Al", "4a", 0, 0, 0.4926], ["O", "4b", 0.25, 0.6117, 0.4026], ["O", "8c", 0.0095, 0.7475, 0.2435], ["O", "8c", 0.1375, 0.0549, 0.4733]], "relaxed_in": "r²SCAN", "starting_structure": "a calculated one from the Open Quantum Materials Database"}, "values": {"net_doping_per_cm3": [1e+18, 1e+19, 1e+20, 1e+21], "seebeck_coefficient_microvolt_per_K": {"300 K": [588, 389, 192, 38], "600 K": [650, 451, 254, 76], "900 K": [689, 491, 293, 110]}, "seebeck_coefficient_with_scattering_by_density_of_states_microvolt_per_K": {"300 K": [580, 382, 185, 27], "600 K": [637, 438, 240, 54], "900 K": [668, 470, 271, 77]}, "seebeck_coefficient_by_axis_microvolt_per_K": {"a": {"300 K": [598, 401, 217, 49], "600 K": [699, 503, 311, 174], "900 K": [916, 743, 555, 439]}, "b": {"300 K": [584, 386, 188, 31], "600 K": [642, 443, 245, 62], "900 K": [675, 477, 278, 88]}, "c": {"300 K": [590, 392, 194, 41], "600 K": [654, 456, 258, 83], "900 K": [696, 498, 300, 119]}}, "conductivity_over_relaxation_time_1e18_per_ohm_m_s": {"300 K": [0.022, 0.22, 2.2, 19], "600 K": [0.021, 0.21, 2.1, 19], "900 K": [0.02, 0.2, 2.0, 18]}, "conductivity_over_relaxation_time_by_axis_1e18_per_ohm_m_s": {"a": {"300 K": [2.5e-06, 2.5e-05, 0.00024, 0.0037], "600 K": [3e-06, 3e-05, 0.00031, 0.0045], "900 K": [5e-06, 5.2e-05, 0.00054, 0.01]}, "b": {"300 K": [0.024, 0.24, 2.3, 18], "600 K": [0.022, 0.22, 2.1, 17], "900 K": [0.02, 0.2, 1.9, 16]}, "c": {"300 K": [0.042, 0.42, 4.2, 39], "600 K": [0.041, 0.41, 4.1, 39], "900 K": [0.04, 0.4, 4.0, 38]}}, "fermi_level_below_the_valence_band_top_eV": {"300 K": [-0.12, -0.06, 0.0, 0.19], "600 K": [-0.29, -0.17, -0.04, 0.18], "900 K": [-0.47, -0.29, -0.1, 0.16]}, "conductivity_mass_in_electron_masses": {"300 K": [1.3, 1.3, 1.3, 1.5], "600 K": [1.3, 1.3, 1.4, 1.5], "900 K": [1.4, 1.4, 1.4, 1.6]}, "seebeck_mass_in_electron_masses": {"300 K": [2.1, 2.1, 1.9, 1.3], "600 K": [1.7, 1.7, 1.6, 1.3], "900 K": [1.5, 1.5, 1.5, 1.3]}, "highest_power_factor_over_relaxation_time_1e10_W_per_m_K2_s": {"300 K": 8.2, "600 K": 16, "900 K": 24}, "doping_at_that_power_factor_per_cm3": {"300 K": 1e+20, "600 K": 3e+20, "900 K": 5e+20}, "seebeck_coefficient_at_that_power_factor_microvolt_per_K": {"300 K": 170, "600 K": 170, "900 K": 166}, "gap_of_these_bands_eV": 4.48}, "ground_state": {"method": "r²SCAN", "program": "dft", "energy_above_hull_meV_per_atom": 0, "magnetic_order": "none"}, "notes_on_the_results": {"notes": ["The bands are r²SCAN's, corrected by a fit to HSE06's own levels at 41 k-points. Near the edges the fit misses a point that is left out of it by about 1 meV, on average.", "The bands have a gap of 4.48 eV, against a gap of 3.44 eV in r²SCAN with spin–orbit coupling.", "Within 0.3 eV of their top, the valence bands have maxima at Γ (one valley).", "The values without an axis are for grains of all orientations side by side. It can conduct under 5% as well along a as it does at best, so the coefficient there is of little use."]}, "run_times": {"this_property": ["r²SCAN+SOC single point with band energies, 5 runs (18 atoms, 72 k-points): from 14 s (bands at 11 k-points) to 82 s (bands at 62 k-points) on 16 vCPUs, summing to 3.3 min.", "Gaussian-process model of a hybrid's correction to the bands, 3 runs: 1 to 2 s each on 4 vCPUs (AMD EPYC), summing to 5 s.", "HSE06+SOC single point with band energies, 3 runs (18 atoms, 32 k-points, light settings): from 1.8 min (bands at 9 k-points) to 3.4 min (bands at 12 k-points) on 16 vCPUs, summing to 7.1 min.", "BoltzTraP2, band interpolation and Boltzmann transport (18 atoms, 14 bands, 207 irreducible k-points): 7 s on 4 vCPUs (AMD EPYC).", "BoltzTraP2, band interpolation and search for valleys (18 atoms, 14 bands, 207 irreducible k-points): 3 s on 4 vCPUs (AMD EPYC).", "Together these used 2.8 vCPU-hours."]}}